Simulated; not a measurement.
{"formula": "SrTeO3", "space_group": "C2", "property": "band gap under pressure", "method": {"name": "r²SCAN, from cells of slightly less and more volume with the shape and atoms relaxed, at 0 K", "program": "dft", "known_error": "In our tests of r²SCAN on nine mostly stiff crystals without moments, the gap's dE/d ln V was on average 1.0 eV from the measured one and its dE/dP 7 meV per GPa, though a soft crystal's error per GPa can be many times that."}, "notes": ["The slopes leave out spin–orbit coupling, which can change them.", "The remaining notes are on the crystal's structure and ground state.", "The gap in r²SCAN is typically 20 to 30% too narrow, by our tests."], "caution": "Some of these results are doubtful; see the notes after them.", "structure": {"cell": {"a": 28.215, "b": 5.914, "c": 15.323, "beta": 122.08}, "sites": [["Sr", "2a", 0, 0, 0], ["Sr", "2b", 0, 0.4919, 0.5], ["Sr", "4c", 0.1225, 0.0124, 0.6065], ["Sr", "4c", 0.1228, 0.5389, 0.4174], ["Sr", "4c", 0.1271, 0.5298, 0.1571], ["Sr", "4c", 0.2443, 0.0556, 0.2805], ["Sr", "4c", 0.2471, 0.5631, 0.1111], ["Te", "4c", 0.0069, 0.0303, 0.3493], ["Te", "4c", 0.0212, 0.5263, 0.8523], ["Te", "4c", 0.1132, 0.0389, 0.2773], ["Te", "4c", 0.1471, 0.5556, 0.781], ["Te", "4c", 0.1495, 0.0143, 0.0018], ["Te", "4c", 0.2372, 0.0475, 0.5814], ["O", "4c", 0.0189, 0.2297, 0.8868], ["O", "4c", 0.0437, 0.1339, 0.6178], ["O", "4c", 0.0468, 0.7902, 0.4393], ["O", "4c", 0.0505, 0.6689, 0.9791], ["O", "4c", 0.0549, 0.6074, 0.2143], ["O", "4c", 0.0608, 0.2531, 0.427], ["O", "4c", 0.0859, 0.6351, 0.6547], ["O", "4c", 0.0965, 0.0949, 0.1446], ["O", "4c", 0.1621, 0.2843, 0.3377], ["O", "4c", 0.1679, 0.8157, 0.3155], ["O", "4c", 0.1705, 0.2938, 0.0679], ["O", "4c", 0.176, 0.3026, 0.7522], ["O", "4c", 0.1794, 0.8306, 0.1185], ["O", "4c", 0.1831, 0.8185, 0.5459], ["O", "4c", 0.1925, 0.2946, 0.5705], ["O", "4c", 0.1939, 0.7618, 0.7707], ["O", "4c", 0.2094, 0.953, 0.985], ["O", "4c", 0.233, 0.497, 0.2783]], "relaxed_in": "r²SCAN", "starting_structure": "a measured one from the Crystallography Open Database"}, "values": {"gap_slope_with_pressure_meV_per_GPa": null, "gap_slope_with_log_volume_eV": null, "least_direct_gap_slope_with_log_volume_eV": 0.45, "hydrostatic_bulk_modulus_GPa": 36.2}, "ground_state": {"method": "r²SCAN", "program": "dft", "energy_above_hull_meV_per_atom": 0, "band_gap_eV": 3.87, "band_gap_with_spin_orbit_eV": 3.86, "magnetic_order": "none"}, "notes_on_the_results": {"notes": ["With 2% less and more volume (steps of 0.02 in ln V), and the shape and atoms relaxed, the pressure changes by +0.77 and −0.68 GPa, which is a bulk modulus of 36.2 GPa. Each 1% of volume changes a by 0.33%, b by 0.18% and c by 0.50%, and the angles too.", "The r²SCAN gap changes by −8 meV when squeezed and by −26 meV when stretched. Those make no single slope, as the top of the valence bands moves to another k-point when stretched. The squeezed side alone gives a dE/d ln V of 0.40 eV and the stretched side −1.29, and neither counts as a result.", "The least direct gap changes by −8 meV when squeezed and by +10 meV when stretched, so its dE/d ln V is 0.45 eV and its dE/dP is −12.5 meV per GPa.", "A slope of under 1 eV in the volume is within the method's error, so even its sign is unsure."]}, "run_times": {"this_property": ["r²SCAN relaxation in a fixed cell, 9 runs (60 atoms, 40 k-points): from 70 s (5 steps) to 4.9 min (6 steps) on 16 vCPUs, summing to 22 min.", "r²SCAN single point with band energies, 3 runs (60 atoms, 12 k-points): from 26 s to 71 s (both of those: bands at 23 k-points) on 16 vCPUs, summing to 2.1 min.", "Together these used 6.5 vCPU-hours."]}}